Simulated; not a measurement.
{"formula": "Ni2CuSn", "space_group": "Pmmn", "property": "electric field gradients and quadrupole couplings", "method": {"name": "r²SCAN", "program": "our DFT code", "known_error": "In our tests on 74 crystals, 83 quadrupole couplings of various elements lay typically 10% from the measured ones, and within 25% four times in five, though small ones can be far off."}, "notes": ["The gradients are for atoms at rest. Vzz is the tensor's principal value of largest size. A coupling is the size of eQVzz/h, for the isotope's tabulated quadrupole moment Q (Stone, IAEA, INDC(NDS)-0833, 2021).", "Spin–orbit coupling is left out, which can move the gradients at and beside Sn. In our tests it moved some heavy elements' by next to nothing, and Bi's in Bi₂Se₃ by over half.", "The gradient at Ni is less sure than the known error says. In our repeats of gradients over 0.3 × 10²¹ V/m² that passed our other checks, our DFT code's and VASP's sizes differed by over a quarter at 17 of 48 sites of Ni and 12 of 44 of Ir, against 4% of all others."], "caution": "Some of these results are doubtful; see the notes after them.", "values": {"sites": {"Ni": {"Vzz_1e21_V_per_m2": -0.62, "asymmetry": 0.97, "isotope": "61Ni", "quadrupole_coupling_size_MHz": 2.45, "highest_NQR_line_MHz": 1.4}, "Cu": {"Vzz_1e21_V_per_m2": 0.94, "asymmetry": 0.2, "Vzz_axis": "along b (towards a neighbouring Sn)", "isotope": "63Cu", "quadrupole_coupling_size_MHz": 4.99, "highest_NQR_line_MHz": 2.51}, "Sn": {"Vzz_1e21_V_per_m2": 2.22, "asymmetry": 0.13}}}, "structure": {"origin_choice": 2, "cell": {"a": 4.291, "b": 5.427, "c": 4.438}, "sites": [["Ni", "4e", 0.25, 0.5004, 0.1896], ["Cu", "2a", 0.25, 0.25, 0.7088], ["Sn", "2b", 0.25, 0.75, 0.6937]], "relaxed_in": "r²SCAN", "starting_structure": "a calculated one from the Alexandria database"}, "ground_state": {"method": "r²SCAN", "program": "our DFT code", "energy_above_hull_meV_per_atom": 32, "magnetic_order": "none"}, "notes_on_the_results": {"notes": ["By Löwdin's projections, Cu's d orbitals hold 9.75 electrons, and dxy + dx²−y² − (dxz + dyz)/2 − dz² is +0.01, with z along the axis of Vzz. These counts move charge from anions to cations, so they compare only between sites with like neighbours, and to about 0.03 electron. A positive imbalance makes Vzz more positive, but uneven p orbitals, which aren't counted, often outweigh it.", "At Ni and Sn, a coarser mesh of k-points may change the gradient by up to a quarter, or by 0.04 × 10²¹ V/m² where it is small.", "Where the asymmetry is near 1, Vzz's sign and axis say little."]}, "run_times": {"this_property": ["Our DFT code, r²SCAN single point with electric field gradients, 2 runs (8 atoms): 21 s (1,760 k-points) and 33 s (3,696 k-points) on 16 vCPUs (AMD EPYC).", "Our DFT code, r²SCAN single point (8 atoms, 864 k-points): 47 s on 4 vCPUs (AMD EPYC).", "Together these used 18 vCPU-minutes."]}}